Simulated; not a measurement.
{"formula": "BaSr3In3", "space_group": "R-3m", "property": "Bader charges", "method": {"name": "r²SCAN, with Bader's analysis of the density", "program": "our DFT code", "known_error": "In our tests on over 100 crystals, our DFT code's and VASP's mean charges of an element differed by 0.01 e in the median, and by about 0.3 e at most, in perchlorates, where our DFT code's match a calculation with all the electrons."}, "notes": ["A Bader charge is not an oxidation state: in a salt it's usually smaller, and in an alloy it also counts how the atoms share the space.", "Our own script averages the atoms' charges, and gives any maximum of the density on a bond between two like atoms of a non-metal or metalloid to those atoms.", "Electrons between the atoms, as in an electride, count as an atom's unless the density has a maximum there."], "values": {"mean_charges_e": {"Ba": 1.02, "Sr": 1.26, "In": -1.6}, "mean_basin_volumes_Å3": {"Ba": 33.6, "Sr": 25.2, "In": 55.5}}, "structure": {"cell": {"a": 11.63, "c": 7.058}, "sites": [["Ba", "3a", 0, 0, 0], ["Sr", "9e", 0.5, 0, 0], ["In", "9d", 0.5, 0, 0.5]], "relaxed_in": "r²SCAN", "starting_structure": "a calculated one from the Alexandria database"}, "ground_state": {"method": "r²SCAN", "program": "our DFT code", "energy_above_hull_meV_per_atom": 66, "magnetic_order": "none"}, "run_times": {"this_property": ["Our DFT code, r²SCAN single point with Bader charges (7 atoms, 7×7×7 k-mesh): 21 s on 4 vCPUs (AMD EPYC)."]}}